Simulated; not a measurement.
{"step": "CHCHCHCCHCH* → CHCHCHC* + C2H2*", "face": "Ru(10-11)", "about": "Part of a network of reactions for the thermal atomic layer deposition of Ru on itself. The slab was cut from the crystal at rev-vdW-DF2's lattice (a = 2.711, c = 4.276 Å), and is 6.5 Å thick, with its lowest 50% of atoms held. In rev-vdW-DF2 its surface energy is 10% above that of the lowest face that was tried, (0001). In rev-vdW-DF2's tests of this slab with Cl, CO and an adatom, a finer k-mesh than the energies' moved an energy of adsorption by up to 0.02 eV (1.0%), a wider cell (where the site was the same) by 0.008 eV (0.4%), and more held layers by 0.09 eV (4.8%), where the percentages are of those energies' mean size.", "method": "Plane-wave PAW DFT in our DFT code. rev-vdW-DF2 made the structures and vibrations, from starts that learned potentials proposed, and r²SCAN+rVV10, optB88-vdW and RPBE are single points on those structures. optB88-vdW is close kin to rev-vdW-DF2, so their agreement shows little, and RPBE has no dispersion, so it binds large fragments too weakly. A star marks what is adsorbed. Each fragment is alone in its cell on a clean face, where a film that grows is crowded and rough. Energies are electronic, with no zero-point energy unless they say so. The slab is Ru56, with its lowest 28 atoms held, in a cell of 0.93 nm² by 22.5 Å, with a dipole correction. Its k-mesh is 2×2 shifted for structures and 3×3 for energies, which are extrapolated from a Gaussian smearing of 0.2 eV. Each energy had a search for lower electronic states. rev-vdW-DF2's also tested for a magnet, and the other methods have spin only where it found one. Wavenumbers are with the slab held still, so by the reduced mass the stretch of a bond to one of its atoms is too low, by up to about half where that atom is much the lighter. Reactants and products are each at their lowest found, and apart, from runs that aren't among those timed here. Atoms count as bonded within 1.22 times the sum of their covalent radii plus 0.1 Å, and hollows of different stacking aren't told apart.", "search": "The learned potential PET-MAD began 18 scans and 40 guesses with the bonds half made, and refined the lowest, which it also tried at 24 other places. Another learned potential climbed from 32 copies of the lowest tops. DFT tried 2 of the lowest paths, and a lower one may exist. Moves between sites and conformers are taken to be faster than the step. One calculator jumped between all these structures, which is the likely cause of any warning on its trajectory's energy.", "known_errors": ["Against 15 barriers of small molecules on Ru, Rh, Ir and NiAl, derived from measurements (three are those of functionals that match molecular beams, one of them RPBE), the mean absolute error was 0.41 eV (46% of the mean size) in rev-vdW-DF2, 0.50 (55%) in r²SCAN+rVV10, 0.35 (39%) in optB88-vdW and 0.16 (18%) in RPBE. On average rev-vdW-DF2 put the 7 from the gas 0.56 eV (77%) too low, the 5 splittings on the surface 0.29 eV (31%) too low and the 3 recombinations 0.28 eV (22%) too high. In rev-vdW-DF2, 29 differences between them of over 0.2 eV (0.87 on average) were 58% off, and 86% had the right sign. So rev-vdW-DF2 missed our pass mark (0.2 eV and 25%, with differences under 50% off and 85% right in sign). RPBE met it. Trends between faces are barely tested. No measured case had a halogen, a precursor or a large ligand, or was on Mo or a silicide.", "A random 162 steps were searched again on PET-MAD alone, about three times as hard and from another seed. In rev-vdW-DF2 its top was over 0.1 eV lower (about 14% of a typical barrier) in 24, and that much higher in 11. Only 10 of the lower ones were converged saddles that lead to the products, and those were at most 0.5 eV lower.", "As a test of the program alone, VASP made r²SCAN+rVV10 single points on the same structures for 1099 steps of smaller fragments without spin. Its barriers differed from our DFT code's by a mean 0.004 eV (0.6% of their mean size), and by at most 0.03."], "outcome": "The top is a saddle that was converged on DFT's forces, with a negative curvature along its mode. DFT relaxations from its two sides gave the structures before and after it. Those could stop at 0.05 eV/Å, so either may be a shelf and no true minimum.", "top_above_the_reactants_eV": {"rev-vdW-DF2": 0.77, "r²SCAN+rVV10": 0.81, "optB88-vdW": 0.72, "RPBE": 0.7, "range": "0.11 eV, 15% of their mean size (0.09 eV without RPBE)"}, "reaction_energy_eV": {"rev-vdW-DF2": -0.59, "r²SCAN+rVV10": -0.66, "optB88-vdW": -0.5, "RPBE": -0.66, "range": "0.16 eV, 27% of their mean size (0.16 eV without RPBE)", "signs": "agree"}, "rates": {"about": "By transition-state theory, at kT/h over the highest in free energy of the top and the two sides, with no tunnelling, diffusion or count of equivalent paths. Where two fragments meet, a constant is per site, and is to be multiplied by both coverages. The adsorbate's atoms vibrate harmonically on a rigid slab, with imaginary modes and those under 50 cm⁻¹ raised to that, which understates the entropy of what is loosely bound.", "°C": [200, 300, 400], "forward": {"rev-vdW-DF2_zero_point_change_to_the_top_eV": -0.01, "rev-vdW-DF2_prefactor_over_the_top_at_300_°C_per_s": "7.9e+12", "log10_rate_constant_per_s": {"rev-vdW-DF2": [4.8, 6.2, 7.3], "r²SCAN+rVV10": [4.4, 5.9, 7.0], "optB88-vdW": [5.3, 6.7, 7.6], "RPBE": [5.5, 6.8, 7.8], "range": [1.1, 0.9, 0.8], "range_without_RPBE": [0.9, 0.8, 0.6]}}, "backward": {"rev-vdW-DF2_zero_point_change_to_the_top_eV": 0.06, "rev-vdW-DF2_prefactor_over_the_top_at_300_°C_per_s": "2.9e+12", "log10_rate_constant_per_s": {"rev-vdW-DF2": [-2.5, 0.1, 1.9], "r²SCAN+rVV10": [-3.8, -0.9, 1.0], "optB88-vdW": [-1.1, 1.3, 2.9], "RPBE": [-2.6, 0.0, 1.9], "range": [2.7, 2.2, 1.9], "range_without_RPBE": [2.7, 2.2, 1.9]}}}, "in_rev-vdW-DF2": {"apart": {"CHCHCHCCHCH*": "C to 3 Ru (×2); C to 1 Ru (×3); C to 2 Ru; H to 1 Ru", "C2H2*": "C to 3 Ru (×2)", "CHCHCHC*": "C to 4 Ru; C to 1 Ru (×2); C to 3 Ru"}, "along_the_path": {"before": {"eV_against_the_top_on_the_structures_mesh": -0.35, "parting_C3–C5_Å": 1.51, "bonded": "C to 2 Ru (×3); C to 3 Ru; C to 1 Ru (×2)"}, "top": {"eV_against_the_top_on_the_structures_mesh": 0.0, "parting_C3–C5_Å": 1.99, "bonded": "C to 2 Ru (×3); C to 3 Ru; C to 1 Ru (×2)"}, "after": {"eV_against_the_top_on_the_structures_mesh": -0.12, "parting_C3–C5_Å": 2.42, "bonded": "C to 2 Ru (×3); C to 3 Ru; C to 1 Ru (×2)"}}, "at_the_top": {"bonds_to_the_slab_Å": {"C1–Ru(s)": [2.06, 2.12], "C3–Ru(s)": [2.13, 2.21], "C5–Ru(s)": [2.06, 2.07, 2.1], "C6–Ru(s)": [2.27], "C8–Ru(s)": [2.26], "C10–Ru(s)": [2.08, 2.12]}, "own_bonds_Å": {"C1–C3": 1.42, "C5–C6": 1.43, "C6–C8": 1.46, "C8–C10": 1.43}, "bader_charge_e": -1.27, "bader_charges_e": {"C1": -0.34, "C3": -0.25, "C5": -0.43, "C6": -0.06, "C8": -0.1, "C10": -0.33}, "work_function_eV": {"clean": 5.2, "with_it": 4.5}, "d_band_centre_of_the_bonded_atoms_when_clean_eV": -1.38, "largest_move_of_a_slab_atom_Å": 0.14, "wavenumbers_cm-1": "249i 178 256 286 330 344 352 437 447 451 489 523 538 690 694 717 786 839 861 957 982 1033 1117 1129 1156 1170 1308 1341 2944 2974 3019 3032 3067", "structure_Å": "C1 0.00 0.00 1.54; H2 -0.60 -0.15 2.46; C3 1.06 0.94 1.57; H4 1.26 1.55 2.46; C5 2.76 -0.03 1.21; C6 2.67 -1.26 1.93; H7 1.80 -1.53 2.54; C8 3.94 -1.94 2.13; H9 4.03 -2.69 2.93; C10 5.08 -1.31 1.53; H11 6.06 -1.38 2.01; Ru(s) -0.42 -1.38 0.08; Ru(s) -0.50 1.46 0.10; Ru(s) 2.20 1.40 -0.16; Ru(s) 2.22 -1.39 -0.29; Ru(s) 4.50 0.09 0.10; Ru(s) 4.49 -2.75 0.09"}}, "run_times": ["a search for a fragment's poses with the learned potential PET-MAD (67 atoms): 600 s on 16 vCPUs (Intel Xeon).", "a search for a step's saddles with the learned potential PET-MAD (67 atoms): 806 s on 16 vCPUs (Intel Xeon).", "rev-vdW-DF2 search for a saddle and its ends in our DFT code, with the learned potential PET-MAD choosing the steps (67 atoms): 377 s on 16 vCPUs (Intel Xeon).", "rev-vdW-DF2 relaxation of a slab in our DFT code (56 atoms): 27 s on 16 vCPUs (AMD EPYC).", "rev-vdW-DF2 single point on a slab in our DFT code, with a search for lower electronic states, 3 runs (56 to 67 atoms): 19 to 218 s each on 16 vCPUs (AMD EPYC).", "r²SCAN+rVV10 single point on a slab in our DFT code, with a search for lower electronic states, 2 runs (56 to 67 atoms): 134 to 315 s each on 16 vCPUs (AMD EPYC, Intel Xeon).", "optB88-vdW single point on a slab in our DFT code, with a search for lower electronic states, 2 runs (56 to 67 atoms): 45 to 66 s each on 16 vCPUs (AMD EPYC).", "RPBE single point on a slab in our DFT code, with a search for lower electronic states, 2 runs (56 to 67 atoms): 65 to 79 s each on 16 vCPUs (Intel Xeon).", "searches for saddles and their ends with a learned potential, and not DFT (67 atoms): 12 s on one shared H100.", "rev-vdW-DF2 force constants of an adsorbate by finite differences in our DFT code, 2 runs (67 atoms): 373 to 618 s each on 16 vCPUs (AMD EPYC, Intel Xeon)."]}